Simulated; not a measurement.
{"formula": "VMnCAs", "space_group": "P-3m1", "property": "magnetic moments under pressure", "method": {"name": "r²SCAN, from cells of slightly less and more volume with the shape and atoms relaxed, at 0 K", "program": "dft", "known_error": "In our tests of r²SCAN on three strongly magnetic metals, the net moment's fall with pressure was within 12% of the measured one in two of them, but three times too small in YFe₂, and in 29 crystals whose d ln m/d ln V was 1 or more, another meta-GGA found no magnetic order in half, and typically differed by a factor of two in the rest."}, "notes": ["The remaining notes are on the crystal's structure and ground state.", "r²SCAN can give a metal moments that are too large, or that the real one lacks, and can choose the wrong order."], "caution": "The crystal's structure or ground state is in some doubt; see the notes after the results.", "structure": {"cell": {"a": 3.105, "c": 11.349}, "sites": [["V", "2d", "1/3", "2/3", 0.0921], ["Mn", "2d", "1/3", "2/3", 0.4076], ["C", "1a", 0, 0, 0], ["C", "1b", 0, 0, 0.5], ["As", "2d", "1/3", "2/3", 0.7506]], "relaxed_in": "r²SCAN", "starting_structure": "a calculated one from the Open Quantum Materials Database"}, "values": {"log_moment_slope_with_log_volume": 1.86, "hydrostatic_bulk_modulus_GPa": 154}, "ground_state": {"method": "r²SCAN", "program": "dft", "energy_above_hull_meV_per_atom": 192, "magnetic_order": "antiferromagnetic"}, "notes_on_the_results": {"notes": ["With 2% less and more volume (steps of 0.02 in ln V), and the shape and atoms relaxed, in the same magnetic order, the pressure changes by +3.26 and −2.89 GPa, which is a bulk modulus of 154 GPa. Each 1% of volume changes a by 0.32% and c by 0.35%.", "The integral of the spin density's size, which is 0.93 μB per atom, changes by −3.71% when squeezed and by +3.74% when stretched, so d ln m/d ln V is 1.86.", "The remaining notes are on the crystal's structure and ground state.", "In its magnetic order, a distortion shifts atoms by up to 0.01 Å, which is averaged out in the structure that is given."]}, "run_times": {"this_property": ["r²SCAN relaxation in a fixed cell, 9 runs (16 atoms, 512 k-points, spin-polarised): from 40 s (2 steps) to 4.0 min (4 steps) on 16 vCPUs (Intel Xeon), summing to 14 min."]}}